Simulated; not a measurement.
{"formula": "S4I2O15", "space_group": "P1", "property": "dielectric response", "method": {"name": "r²SCAN perturbation theory for the field, and r²SCAN+rVV10 finite displacements for the vibrations, at 0 K", "program": "dft", "known_error": "In our tests against measurements, in r²SCAN, electronic permittivities of main-group and closed-shell compounds were typically 4% too high (65 crystals), and static ones under 20 were 4% off (85, mostly measured at room temperature)."}, "notes": ["The indices and the reflectance, at normal incidence, hold well below the gap and above the vibrations, and the polarisability is by Clausius and Mossotti's relation. A single permittivity is a mean over directions, and the single index and the reflectance follow from the mean electronic permittivity. The principal indices are listed lowest first, and the birefringence is their spread.", "Tensors have x along a and y in the plane of a and b, and a Born tensor is that of the atom at its site's listed position, with a row for each direction of the field. An element's sites are numbered in the structure's order.", "The listed frequencies are harmonic, at Γ and transverse, with each degenerate set given once. Stability away from Γ wasn't calculated.", "The static permittivity is for a cell that keeps its shape, so it leaves out any part from a piezoelectric strain.", "The values leave out spin–orbit coupling.", "The remaining notes are on the crystal's structure and ground state.", "The gap in r²SCAN+rVV10 is typically 20 to 30% too narrow, by our tests."], "structure": {"cell": {"a": 5.309, "b": 6.693, "c": 8.983, "alpha": 96.04, "beta": 94.38, "gamma": 109.51}, "sites": [["S", "1a", 0, 0, 0], ["S", "1a", 0.162, 0.5359, 0.6264], ["S", "1a", 0.5729, 0.0429, 0.402], ["S", "1a", 0.815, 0.558, 0.046], ["I", "1a", 0.2999, 0.0287, 0.7165], ["I", "1a", 0.4944, 0.5532, 0.3293], ["O", "1a", 0.0551, 0.0684, 0.1579], ["O", "1a", 0.0734, 0.5507, 0.0235], ["O", "1a", 0.1487, 0.5391, 0.4578], ["O", "1a", 0.2467, 0.9646, 0.9402], ["O", "1a", 0.2985, 0.3954, 0.6731], ["O", "1a", 0.3236, 0.0275, 0.4791], ["O", "1a", 0.3864, 0.7648, 0.696], ["O", "1a", 0.4686, 0.8293, 0.2814], ["O", "1a", 0.5711, 0.3879, -0.0082], ["O", "1a", 0.6168, 0.2099, 0.3071], ["O", "1a", 0.7731, 0.7573, 0.9732], ["O", "1a", 0.7922, 0.0402, 0.5029], ["O", "1a", 0.8282, 0.6293, 0.2189], ["O", "1a", 0.8826, 0.1057, 0.9005], ["O", "1a", 0.9072, 0.5212, 0.674]], "relaxed_in": "r²SCAN+rVV10", "starting_structure": "a calculated one from the Materials Project"}, "values": {"static_permittivity": 8.63, "electronic_permittivity": 3.21, "ionic_permittivity": 5.42, "refractive_index": 1.79, "principal_refractive_indices": [1.563, 1.886, 1.905], "birefringence": 0.342, "reflectance_below_the_gap": 0.08, "electronic_polarisability_Å3_per_formula_unit": 30.1, "static_permittivity_tensor": [[7.2, -0.57, -4.74], [-0.57, 8.31, -1.26], [-4.74, -1.26, 10.4]], "electronic_permittivity_tensor": [[2.94, -0.26, -0.53], [-0.26, 3.48, -0.16], [-0.53, -0.16, 3.21]], "born_charges_e": [{"site": "S1", "mean": 3.63, "tensor": [[3.67, 0.06, -0.26], [0.88, 3.62, 0.01], [-2.15, -0.63, 3.59]]}, {"site": "S2", "mean": 3.75, "tensor": [[2.48, -0.58, -1.56], [-0.07, 4.52, 0.13], [0.67, 0, 4.24]]}, {"site": "S3", "mean": 4.02, "tensor": [[3.49, -0.84, -0.27], [0.59, 5.04, 0.32], [-1.71, -0.24, 3.53]]}, {"site": "S4", "mean": 3.71, "tensor": [[2.63, 0.18, -1.87], [-0.32, 3.74, -0.84], [0.47, -0.1, 4.77]]}, {"site": "I1", "mean": 3.68, "tensor": [[2.32, -0.52, -1.42], [-0.91, 3.72, -0.79], [-0.78, -0.61, 4.98]]}, {"site": "I2", "mean": 3.52, "tensor": [[4.13, -0.54, -1.31], [-0.82, 3.71, -0.37], [-2.2, -0.37, 2.71]]}, {"site": "O1", "mean": -1.18, "tensor": [[-0.83, -0.02, 0.11], [-0.15, -0.91, -0.28], [0.34, -0.1, -1.79]]}, {"site": "O2", "mean": -1.16, "tensor": [[-1.49, 0.01, 0.44], [0.16, -0.82, 0.12], [0.06, 0.04, -1.17]]}, {"site": "O3", "mean": -1.72, "tensor": [[-1.52, -0.09, 1.44], [-0.14, -0.88, 0.3], [0.8, 0.26, -2.76]]}, {"site": "O4", "mean": -1.74, "tensor": [[-1.93, -0.15, 1.07], [-0.43, -0.77, 0.47], [1.75, 0.53, -2.52]]}, {"site": "O5", "mean": -1.72, "tensor": [[-1.31, 0.94, -0.09], [1.34, -2.89, 0.53], [-0.4, 0.42, -0.96]]}, {"site": "O6", "mean": -1.8, "tensor": [[-1.83, -0.05, 1.11], [-0.25, -0.93, 0.37], [1.7, 0.3, -2.65]]}, {"site": "O7", "mean": -1.46, "tensor": [[-0.64, 0.59, 0.42], [-0.11, -2.67, -0.72], [-0.08, -0.67, -1.07]]}, {"site": "O8", "mean": -1.61, "tensor": [[-0.93, 0.96, 0.35], [0.37, -2.8, -0.9], [0.39, -0.7, -1.1]]}, {"site": "O9", "mean": -1.16, "tensor": [[-0.89, -0.27, 0.15], [-0.42, -1.38, -0.22], [-0.32, -0.37, -1.2]]}, {"site": "O10", "mean": -1.87, "tensor": [[-1.06, 0.87, -0.16], [0.6, -3.4, 0.81], [0.19, 0.66, -1.16]]}, {"site": "O11", "mean": -1.63, "tensor": [[-0.84, -0.51, 0.18], [-0.05, -2.94, 0.38], [0.04, 1.05, -1.11]]}, {"site": "O12", "mean": -1.13, "tensor": [[-1.35, 0.12, -0.42], [-0.15, -1.07, -0.09], [-0.05, 0.02, -0.97]]}, {"site": "O13", "mean": -1.77, "tensor": [[-1.5, -0.32, 1.67], [-0.17, -0.79, 0.4], [1.04, 0.19, -3.02]]}, {"site": "O14", "mean": -1.16, "tensor": [[-1.21, 0.22, -0.16], [0.21, -1.06, 0.32], [0.08, 0.3, -1.2]]}, {"site": "O15", "mean": -1.19, "tensor": [[-1.41, -0.07, 0.57], [-0.19, -1.02, 0.04], [0.17, 0.03, -1.13]]}], "infrared_active_frequencies_cm-1": [50, 60, 67, 82, 86, 90, 100, 105, 119, 127, 138, 146, 154, 157, 164, 181, 184, 196, 216, 236, 252, 270, 282, 311, 324, 326, 362, 389, 406, 440, 495, 507, 511, 532, 540, 552, 556, 568, 572, 583, 603, 631, 639, 649, 692, 713, 727, 754, 820, 877, 933, 965, 1129, 1154, 1192, 1215, 1344, 1347, 1414, 1433], "permittivity_that_each_adds": [0.17, 0.04, 0.03, 0.07, 0.04, 0.1, 0.0, 0.03, 0.05, 0.26, 0.15, 0.61, 0.01, 0.2, 0.08, 0.21, 0.06, 0.94, 0.24, 0.43, 0.03, 0.02, 0.3, 0.11, 0.01, 0.01, 0.01, 0.0, 0.01, 0.03, 0.16, 0.06, 0.01, 0.0, 0.0, 0.02, 0.02, 0.01, 0.06, 0.0, 0.01, 0.02, 0.01, 0.01, 0.12, 0.02, 0.11, 0.19, 0.09, 0.06, 0.0, 0.05, 0.02, 0.04, 0.03, 0.0, 0.04, 0.0, 0.01, 0.01], "other_optical_frequencies_cm-1": [], "highest_polar_longitudinal_frequency_cm-1": 1448}, "ground_state": {"method": "r²SCAN+rVV10", "program": "dft", "energy_above_hull_meV_per_atom": 0, "magnetic_order": "none"}, "notes_on_the_results": {"notes": ["Of the 5.42 that the ions add to the mean permittivity, 0.94 comes from the vibration at 196 cm⁻¹ (kinetic energy 66% O, 23% I and 11% S) and 0.61 from that at 146 cm⁻¹ (53% O and 40% I). The lowest vibration that adds 0.1 or more is at 50 cm⁻¹ (52% I and 39% O), and adds 0.17. The polar vibrations' mean frequency, weighted by what each adds and taken over inverse squares, is 152 cm⁻¹.", "The lowest optical vibration's kinetic energy is 52% I and 39% O, and the highest one's 53% O and 47% S."]}, "run_times": {"this_property": ["r²SCAN+rVV10 finite-difference Γ-point phonons with their ground state (21 atoms, 60 k-points): 15 min on 16 vCPUs (Intel Xeon).", "r²SCAN DFPT permittivity and Born charges with their ground state (21 atoms, 60 k-points, further k-points of its own for the field's response): 47 s on 16 vCPUs (Intel Xeon).", "Together these used 4.3 vCPU-hours."]}}